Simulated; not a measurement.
{"formula": "KLiMn2F6", "space_group": "R3", "property": "relaxed structure and formation energy", "method": {"name": "r²SCAN+U (U = 1.7 eV on Mn)", "program": "dft", "known_error": "On oxides and halides with a U in our tests, it missed measured formation enthalpies by 0.03 eV per atom and volumes by 1% on average. Its competing phases and elements may have used any of our builds. Put on one zero, their energies agreed within 0.13 meV per atom in nine of ten, but about one magnetic run in fifty ended in another state."}, "notes": ["A learned potential took the relaxation's first steps, and DFT finished it. No distortion of lower symmetry was looked for, except any that an order of spins or orbitals brings, so the crystal may be unstable against one.", "The hull is built from a list of measured and predicted phases of these elements, in the same method. Most of those were relaxed by a learned potential and then loosely by DFT, which in a few left the potential's cell as it was.", "The energies of the metals with a U, and of O₂, F₂ and Cl₂, each have a shift that is fitted to measured formation enthalpies.", "In our tests on fluorides of Cr and Co, the method favoured the metal's higher valence by about 0.2 eV per metal atom, which bears on the energy above the hull.", "A label such as Mn1 counts that element's sites, in the structure's order.", "The formation energy is relative to bcc K, bcc Li, Mn's fitted energy and F₂'s fitted energy.", "Our list of phases has no other structure of this formula, so none was compared.", "In our tests on five chlorides and bromides, the gap in r²SCAN with a U was up to 1.5 eV too narrow. We have tested no fluoride, whose gap may be several eV too narrow.", "r²SCAN+U can choose the wrong magnetic order, or give one to a crystal that really has none."], "structure": {"cell": {"a": 5.591, "c": 14.706}, "sites": [["K", "3a", 0, 0, 0], ["Li", "3a", 0, 0, 0.4512], ["Mn", "3a", 0, 0, 0.2527], ["Mn", "3a", 0, 0, 0.7656], ["F", "9b", 0.0232, 0.5646, 0.0219], ["F", "9b", 0.0246, 0.3338, 0.8453]], "relaxed_in": "r²SCAN+U (U = 1.7 eV on Mn)", "before_relaxation": {"source": "a calculated one from the Alexandria database", "space_group": "R3", "cell": {"a": 5.689, "c": 14.908}, "sites": [["K", "3a", 0, 0, 0], ["Li", "3a", 0, 0, 0.4518], ["Mn", "3a", 0, 0, 0.2539], ["Mn", "3a", 0, 0, 0.7658], ["F", "9b", 0.0235, 0.5677, 0.0228], ["F", "9b", 0.0299, 0.3336, 0.846]]}}, "values": {"formation_energy_eV_per_atom": -2.981, "energy_above_hull_meV_per_atom": 60, "band_gap_eV": 4.14, "gap_is_direct": false, "least_direct_gap_eV": 4.22, "density_g_per_cm3": 3.38, "volume_Å3_per_atom": 13.27, "magnetic_order": "ferrimagnetic", "kind_of_order_is_decided_in_this_method": true, "net_moment_μB_per_formula_unit": 0.0, "dimensions_of_bonding": 3, "is_polar": true, "nearest_neighbours_Å": {"Li–F": 2.08, "Mn–F": 2.09, "K–F": 2.52}, "neighbours": {"K": "12 F (3 at 2.52 and 9 at 2.90 to 3.18 Å)", "Li": "6 F (3 at 2.08 and 3 at 2.19 Å)", "Mn1": "6 F (3 at 2.10 and 3 at 2.15 Å) [MnF₆ octahedron, angles 76 to 102°]", "Mn2": "6 F (3 at 2.09 and 3 at 2.15 Å) [MnF₆ octahedron, angles 78 to 98°]", "F1": "1 Li at 2.08 Å, 2 Mn at 2.09 and 2.15 Å and 2 K at 2.52 and 3.11 Å", "F2": "2 Mn at 2.10 and 2.15 Å, 1 Li at 2.19 Å and 2 K at 2.90 and 3.18 Å"}, "shortest_distances_of_other_pairs_Å": {"Li–Mn": 2.92, "K–Mn": 3.44, "K–Li": 3.66, "Mn–Mn": 3.94}, "lowest_mixture_of_other_formulas": [{"formula": "KMnF3", "space_group": "I4/mcm", "share_of_atoms": 0.5, "formation_energy_eV_per_atom": -3.037, "structure_is_from": "the Materials Project"}, {"formula": "MnF2", "space_group": "P4_2/mnm", "share_of_atoms": 0.3, "formation_energy_eV_per_atom": -2.953, "structure_is_from": "the Materials Project"}, {"formula": "LiF", "space_group": "Fm-3m", "share_of_atoms": 0.2, "formation_energy_eV_per_atom": -3.182, "structure_is_from": "the Materials Project"}], "energy_above_that_mixture_meV_per_atom": 60}, "notes_on_the_results": {"notes": ["Through its 6 F, Li shares a face with 1 Mn, edges with 3 Mn, and corners with 3 Mn. Through its 6 F, Mn1 shares a face with 1 Li, and corners with 3 Li and 6 Mn (Mn–F–Mn 136 to 160°). Through its 6 F, Mn2 shares edges with 3 Li, and corners with 6 Mn (Mn–F–Mn 136 to 160°). That count leaves out K.", "Its opposed Mn moments are equal, as in an antiferromagnet, and it counts as ferrimagnetic only because no symmetry relates their sites.", "Occupations of the d shells' natural orbitals, out of 1 for each spin, with U = 1.7 eV on Mn: Mn1, majority 1.00 × 3, 0.99 × 2 and minority 0.07 × 2, 0.03 × 3; Mn2, majority 1.00 × 3, 0.99 × 2 and minority 0.07 × 2, 0.03 × 2, 0.02.", "The band gap runs from the top of the valence bands at a point near k = (0, 0, 0.97) in the spin of the negative moments to the bottom of the conduction bands at Γ in the other. The least direct gap within one spin lies at Γ. Here k is in the reciprocal axes of the conventional cell."]}, "run_times": {"relaxation_and_ground_state": ["The learned potential PET-OMat, first guess at the structure, which DFT may not use (10 atoms): 7 s on 4 vCPUs (Intel Xeon).", "r²SCAN+U single point, 5 runs (spin-polarised): from 10 s (10 atoms, 4×4×4 k-mesh) to 14 s (20 atoms, 32 k-points, light settings) on 4 vCPUs (Intel Xeon), summing to 55 s.", "r²SCAN+U single point, 6 runs (spin-polarised): from 8 s (20 atoms, 32 k-points, light settings) to 16 s (10 atoms, 7×7×7 k-mesh) on 16 vCPUs (Intel Xeon), summing to 63 s.", "r²SCAN+U relaxation (10 atoms, 4×4×4 k-mesh, spin-polarised, 6 steps): 30 s on 4 vCPUs (Intel Xeon).", "r²SCAN+U single point with band energies, 2 runs (10 atoms, 7×7×7 k-mesh, spin-polarised): 9 s (bands at 10 k-points) and 24 s (bands at 90 k-points) on 16 vCPUs (Intel Xeon).", "Together these used 32 vCPU-minutes."]}}